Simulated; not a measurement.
{"formula": "K2NaRhF6", "space_group": "Fm-3m", "property": "band gap under pressure", "method": {"name": "r²SCAN, from cells of slightly less and more volume with the shape and atoms relaxed, at 0 K", "program": "dft", "known_error": "In our tests of r²SCAN on nine mostly stiff crystals without moments, the gap's dE/d ln V was on average 1.0 eV from the measured one and its dE/dP 7 meV per GPa, though a soft crystal's error per GPa can be many times that."}, "notes": ["The remaining notes are on the crystal's structure and ground state.", "In our tests on compounds of Rh, Ir, Pd, Pt or Au with oxygen or a halogen, the gap in r²SCAN was typically 30 to 50% narrower than HSE06's, which may itself be too wide."], "values": {"gap_slope_with_pressure_meV_per_GPa": 27.5, "gap_slope_with_log_volume_eV": -1.43, "least_direct_gap_slope_with_log_volume_eV": -1.43, "hydrostatic_bulk_modulus_GPa": 52.0}, "structure": {"cell": {"a": 8.329}, "sites": [["K", "8c", 0.25, 0.25, 0.25], ["Na", "4a", 0, 0, 0], ["Rh", "4b", 0.5, 0.5, 0.5], ["F", "24e", 0.2626, 0, 0]], "relaxed_in": "r²SCAN", "starting_structure": "a measured one from the Crystallography Open Database"}, "ground_state": {"method": "r²SCAN", "program": "dft", "energy_above_hull_meV_per_atom": 0, "band_gap_eV": 2.65, "magnetic_order": "none"}, "notes_on_the_results": {"notes": ["With 2% less and more volume (steps of 0.02 in ln V), and the shape and atoms relaxed, the pressure changes by +1.10 and −0.98 GPa, which is a bulk modulus of 52.0 GPa.", "The r²SCAN gap changes by +30 meV when squeezed and by −27 meV when stretched, so dE/d ln V is −1.43 eV and dE/dP is 27.5 meV per GPa.", "The gap stays direct, so the least direct gap has nearly the same slope."]}, "run_times": {"this_property": ["r²SCAN relaxation in a fixed cell, 3 runs (10 atoms, 7×7×7 k-mesh, 3 steps): 12 to 15 s each on 4 vCPUs (AMD EPYC), summing to 40 s.", "r²SCAN single point with band energies, 3 runs (10 atoms, 4×4×4 k-mesh, bands at 24 k-points): 7 to 10 s each on 4 vCPUs (AMD EPYC), summing to 25 s.", "Together these used 4.3 vCPU-minutes."]}}